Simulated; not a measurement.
{"formula": "Rb2NaMgCl5", "space_group": "Cmc2_1", "property": "band gap", "method": {"name": "HSE06, without phonons or spin–orbit coupling, but for the values that name the coupling", "program": "dft"}, "caution": "The crystal's structure or ground state is in some doubt; see the notes after the results.", "values": {"band_gap_eV": 5.88, "gap_type": "direct", "valence_top_at": "Γ", "conduction_bottom_at": "Γ", "least_direct_gap_eV": 5.88, "band_gap_with_spin_orbit_eV": 5.88}, "structure": {"cell": {"a": 3.983, "b": 17.467, "c": 14.201}, "sites": [["Rb", "4a", 0, 0.0943, 0], ["Rb", "4a", 0, 0.1464, 0.3727], ["Na", "4a", 0, 0.4679, 0.2142], ["Mg", "4a", 0, 0.2135, 0.649], ["Cl", "4a", 0, 0.075, 0.6071], ["Cl", "4a", 0, 0.2722, 0.0303], ["Cl", "4a", 0, 0.3099, 0.2639], ["Cl", "4a", 0, 0.3538, 0.6777], ["Cl", "4a", 0, 0.4925, 0.8872]], "relaxed_in": "r²SCAN+rVV10", "starting_structure": "a calculated one from the Alexandria database"}, "ground_state": {"method": "r²SCAN+rVV10", "program": "dft", "energy_above_hull_meV_per_atom": 73, "band_gap_eV": 5.12, "magnetic_order": "none"}, "notes_on_the_results": {"notes": ["Spin–orbit coupling doesn't change the gap in r²SCAN on this structure, and so is taken not to change HSE06's.", "The remaining notes are on the crystal's structure and ground state.", "The crystal's relaxation moved far from the starting structure."], "on_the_method": {"known_error": "In our tests on ten ionic halides to which it gave 4 to 6 eV, HSE06 was 1.1 to 2.6 eV narrower than the measured band gap."}}, "run_times": {"this_property": ["HSE06 single point with band energies (18 atoms, 12 k-points, bands at 3 k-points): 23 s on 16 vCPUs (Intel Xeon).", "r²SCAN single point, 2 runs (18 atoms): 17 s (20 k-points) and 36 s (96 k-points) on 4 vCPUs (Intel Xeon).", "r²SCAN single point with band energies (18 atoms, 20 k-points, bands at 52 k-points): 19 s on 16 vCPUs (Intel Xeon).", "r²SCAN single point with band energies (18 atoms, 20 k-points, bands at 5 k-points): 16 s on 4 vCPUs (Intel Xeon).", "r²SCAN+SOC single point with band energies (18 atoms, 20 k-points, with a search for the band edges over many further k-points): 2.2 min on 16 vCPUs (Intel Xeon).", "Together these used 52 vCPU-minutes.", "Of these, the runs added for a study of the band edges with spin–orbit coupling (methods run: r²SCAN, r²SCAN+SOC) used 45 vCPU-minutes.", "A calculation may also rest on runs that weren't added for it."]}}